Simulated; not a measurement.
{"step": "RuOF4* + B* → RuOF3* + BF*", "covered_by": "B*, 24 in the cell, or 23.6 a nm²", "face": "Ru(0001)", "about": "Part of a network of reactions for the thermal atomic layer deposition of Ru on itself. The slab was cut from the crystal at rev-vdW-DF2's lattice (a = 2.711, c = 4.276 Å), and is 6.4 Å thick, with its lowest 50% of atoms held. In rev-vdW-DF2's tests of this slab with Cl, CO and an adatom, a finer k-mesh than the energies' moved an energy of adsorption by up to 0.01 eV (0.5%), a wider cell (where the site was the same) by 0.01 eV (0.6%), and more held layers by 0.07 eV (3.3%), where the percentages are of those energies' mean size.", "method": "Plane-wave PAW DFT in our DFT code. rev-vdW-DF2 made the structures and vibrations, from starts that learned potentials proposed, and r²SCAN+rVV10, optB88-vdW and RPBE are single points on those structures. optB88-vdW is close kin to rev-vdW-DF2, so their agreement shows little. RPBE has no dispersion, so it binds large fragments too weakly, to the slab and to each other. A star marks what is adsorbed. Energies are electronic, with no zero-point energy unless they say so. PET-MAD ran with D3 dispersion. The slab is Ru64, with its lowest 32 atoms held, in a cell of 1.02 nm² by 25 Å, with a dipole correction. Its k-mesh is 2×2 shifted for structures and 3×3 shifted for energies, which are extrapolated from a Gaussian smearing of 0.2 eV. Each energy had a search for lower electronic states. rev-vdW-DF2's also tested for a magnet, and the other methods have spin only where it found one. In a bond or a structure the slab's atoms are marked (s) and the layer's (l), and z is from the slab's highest atom under the layer alone. Atoms count as bonded within 1.22 times the sum of their covalent radii plus 0.1 Å, and hollows of different stacking aren't told apart. Wavenumbers are with the slab held still, so by the reduced mass the stretch of a bond to one of its atoms is too low, by up to about half where that atom is much the lighter. The layer is held still too, so the stretch of a heavy atom's bond to one of its light atoms can be several times too low. The layer serves as the surface. Its atoms stay near their places in the lowest arrangement found in which all touch the slab, and none of the slab's moves by over about 1.8 Å. Each energy is taken against that layer alone. Whatever the equation names is added to the whole layer. Whether such a layer would form, or last at a process's temperature, isn't tested here. Each reactant and product is at its lowest found, in a cell of its own with the whole layer. But RuOF4* was sought by landing the free molecule, so a lower form may lie behind a barrier. A path may pass through such a form, and the values still count from the given one.", "the_layer_alone_in_rev-vdW-DF2": {"copies_by_their_bonds": {"B to 3 Ru": 14, "B to 2 Ru": 7, "B to 1 Ru": 3}, "contacts_of_bonding_length_between_copies": {"B–B": 40}}, "search": "The learned potential PET-MAD began 36 scans and 80 guesses with the bonds half made, and refined the lowest.", "known_errors": ["Against 15 barriers of small molecules on Ru, Rh, Ir and NiAl, derived from measurements (three are those of functionals that match molecular beams, one of them RPBE), the mean absolute error was 0.41 eV (46% of the mean size) in rev-vdW-DF2, 0.50 (55%) in r²SCAN+rVV10, 0.35 (39%) in optB88-vdW and 0.16 (18%) in RPBE. On average rev-vdW-DF2 put the 7 from the gas 0.56 eV (77%) too low, the 5 splittings on the surface 0.29 eV (31%) too low and the 3 recombinations 0.28 eV (22%) too high. In rev-vdW-DF2, 29 differences between them of over 0.2 eV (0.87 on average) were 58% off, and 86% had the right sign. So rev-vdW-DF2 missed our pass mark (0.2 eV and 25%, with differences under 50% off and 85% right in sign). RPBE met it. Trends between faces are barely tested. No measured case had a halogen, a precursor or a large ligand, or was on Mo or a silicide.", "In all 26 whole reactions that were checked against tabulated enthalpies (of metal halides, carbonyls and RuO₄), all four methods put the way from the gaseous precursor to the film too far uphill, by a mean 1.6 to 1.9 eV a molecule (47% to 57% of the mean size). Their spread doesn't show this error, and how it's shared among the steps is unknown.", "That check is of clean faces. Among spectators only two values were checked, water's binding among O on Ru and CO's barrier to burning among O on Rh (with 0.44 of a layer, against the measured 0.5), and the mean absolute error was 0.18 eV (20% of the mean size) in rev-vdW-DF2, 0.33 (37%) in r²SCAN+rVV10, 0.18 (21%) in optB88-vdW and 0.27 (30%) in RPBE. These are too few for a pass.", "A lower arrangement may exist. A fragment that is no step's reactant has seldom had such a start.", "Of 161 random states and tops on covered faces, a search twice as long from another seed found one lower by over 0.1 eV for 29 (18%), by 1.12 eV at most, and only a higher one for 25. It found one for 1 of the 2 that had none.", "In 14 random cases with no spin in the narrower cells, VASP's r²SCAN+rVV10 gave the saddles' heights over their two ends within 0.008 eV of this program's on average (1.0% of their mean size), and 0.04 eV at worst."], "outcome": "Its barrier is unknown, which doesn't show that the step is slow. The search with the potential found no path from these reactants to these products.", "notes": ["The equation's B* is a further atom on the whole layer, which is often bound more weakly than the layer's own, and its coverage isn't the layer's. Handing the same piece to the layer's own atoms is another step, the plain splitting.", "RuOF4* is bound differently on the clean face (Ru to 3 Ru; F to 1 Ru (×3); O to 2 Ru), so the two faces' values are of unlike states.", "RuOF4* is taken as it lands from the gas, with no full bond from its Ru to the slab. A form with one may be much lower, and may be the one in which it lands on another face."], "doubts": ["Some of these results are doubtful; see the notes after them."], "notes_on_the_results": {"doubts": ["On PET-MAD 27 of 112 starts of RuOF4* broke up, so it may split as it lands. Its state is only the lowest that stayed whole.", "B* moves an atom of the slab or the layer by 1.0 Å, so it doesn't simply lie on the face as that was cut."]}, "run_times": ["a search for a fragment's layers with the learned potential PET-MAD (88 atoms): 1,464 s on 16 vCPUs (AMD EPYC).", "anneals by molecular dynamics, and relaxations with a learned potential, and not DFT (88 atoms): 87 s on one shared H100.", "relaxations with a learned potential, and not DFT (88 atoms): 2 s on one shared H100.", "rev-vdW-DF2 relaxation of a slab in our DFT code, 4 runs (88 atoms): 61 to 83 s each on 16 vCPUs (AMD EPYC).", "rev-vdW-DF2 single point on a slab in our DFT code, with a search for lower electronic states (88 atoms): 228 s on 16 vCPUs (AMD EPYC).", "a search for a fragment's poses with the learned potential PET-MAD (94 atoms): 1,793 s on 16 vCPUs (AMD EPYC).", "a search for a step's saddles with the learned potential PET-MAD (95 atoms): 1,978 s on 16 vCPUs (Intel Xeon)."]}